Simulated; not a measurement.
{"formula": "Mg4CuAg3", "space_group": "P4/mmm", "property": "electric field gradients and quadrupole couplings", "method": {"name": "r²SCAN", "program": "dft", "known_error": "In our tests on 74 crystals, 83 quadrupole couplings of various elements lay typically 10% from the measured ones, and within 25% four times in five, though small ones can be far off."}, "notes": ["The gradients are for atoms at rest. Vzz is the tensor's principal value of largest size. A coupling is the size of eQVzz/h, for the isotope's tabulated quadrupole moment Q (Stone, IAEA, INDC(NDS)-0833, 2021). A site's number counts its element's sites in the structure's order."], "caution": "Some of these results are doubtful; see the notes after them.", "structure": {"cell": {"a": 3.245, "c": 13.159}, "sites": [["Mg", "2g", 0, 0, 0.1142], ["Mg", "2g", 0, 0, 0.3711], ["Cu", "1c", 0.5, 0.5, 0], ["Ag", "1d", 0.5, 0.5, 0.5], ["Ag", "2h", 0.5, 0.5, 0.2421]], "relaxed_in": "r²SCAN", "starting_structure": "a calculated one from the Alexandria database"}, "values": {"sites": {"Mg1": {"Vzz_1e21_V_per_m2": 0.01}, "Mg2": {"Vzz_1e21_V_per_m2": 0.02}, "Cu": {"Vzz_1e21_V_per_m2": 0.0}, "Ag1": {"Vzz_1e21_V_per_m2": 0.87, "asymmetry": 0.0}, "Ag2": {"Vzz_1e21_V_per_m2": -0.2, "asymmetry": 0.0}}}, "ground_state": {"method": "r²SCAN", "program": "dft", "energy_above_hull_meV_per_atom": 18, "magnetic_order": "none"}, "notes_on_the_results": {"notes": ["At Cu, Vzz is under 0.005 in size, and is counted as zero.", "At Mg1, Mg2, Ag1 and Ag2, a coarser mesh of k-points may change the gradient by up to a quarter, or by 0.04 × 10²¹ V/m² where it is small.", "At Mg1 the asymmetry comes out as 0.00, and 25Mg's coupling and highest NQR line as 0.063 and 0.019 MHz. Only Vzz is given as a value, and it shows only that the gradient is near zero, since in a metal so small a one may be mostly the k-mesh's noise.", "At Mg2 the asymmetry comes out as 0.00, and 25Mg's coupling and highest NQR line as 0.114 and 0.034 MHz. Only Vzz is given as a value, and it shows only that the gradient is near zero, since in a metal so small a one may be mostly the k-mesh's noise."]}, "run_times": {"this_property": ["r²SCAN single point with electric field gradients (8 atoms, 2,888 k-points): 16 s on 16 vCPUs (AMD EPYC).", "r²SCAN single point with electric field gradients (8 atoms, 1,350 k-points): 28 s on 4 vCPUs (AMD EPYC).", "Together these used 6.1 vCPU-minutes."]}}